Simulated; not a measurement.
{"formula": "FrRb2SiF7", "space_group": "P4/mbm", "property": "band gap", "method": {"name": "HSE06, without phonons or spin–orbit coupling, but for the values that name the coupling", "program": "dft"}, "notes": ["The change that spin–orbit coupling makes to the gap is from HSE06 made self-consistent with it.", "The remaining notes are on the crystal's structure and ground state.", "Nearly all the compounds of Fr from which the hull is built are copies of like elements' compounds, so a missing competing phase is likelier than usual."], "values": {"band_gap_eV": 7.23, "gap_type": "direct", "valence_top_at": "Γ", "conduction_bottom_at": "Γ", "least_direct_gap_eV": 7.23, "band_gap_with_spin_orbit_eV": 7.06, "least_direct_gap_with_spin_orbit_eV": 7.06}, "structure": {"cell": {"a": 8.111, "c": 5.89}, "sites": [["Fr", "2a", 0, 0, 0], ["Rb", "4h", 0.1939, 0.6939, 0.5], ["Si", "2d", 0, 0.5, 0], ["F", "2b", 0, 0, 0.5], ["F", "4g", 0.1472, 0.6472, 0], ["F", "8k", 0.3958, 0.8958, 0.2062]], "relaxed_in": "r²SCAN", "starting_structure": "a guess, made by putting other elements into another crystal's structure, with its cell estimated from like compounds, by learned potentials and a fit to DFT's volumes"}, "ground_state": {"method": "r²SCAN", "program": "dft", "energy_above_hull_meV_per_atom": 0, "band_gap_eV": 6.13, "band_gap_with_spin_orbit_eV": 6.03, "magnetic_order": "none"}, "notes_on_the_results": {"on_the_method": {"known_error": "In our tests on 19 halides to which it gave over 6 eV, HSE06 was 2 eV narrower than the measured gap on average."}}, "run_times": {"this_property": ["HSE06 single point, 2 runs (22 atoms): 16 s (8 k-points) and 22 s (16 k-points) on 16 vCPUs (Intel Xeon).", "HSE06+SOC single point (22 atoms, 8 k-points): 4.4 min on 32 vCPUs (Intel Xeon).", "Together these used 2.5 vCPU-hours."]}}